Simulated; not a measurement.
{"series": "Guests making the same hops into vacancies of amorphous TaB₂, in which only the guest changes", "guest": "Si", "host": "amorphous TaB₂", "what": "One Si atom on a site of Ta, hopping into a vacancy of that site's element beside it. A real glass needn't diffuse by vacancies, which can close up, above all when it's warm.", "method": "Plane-wave PAW DFT in our DFT code, in neutral cells at the host's own lattice, with a Gaussian smearing of 0.1 eV and no vibrational terms. r²SCAN relaxed the atoms to about 0.025 eV/Å, and ran climbing-image elastic bands to 0.06, at the one k-point (¼, ¼, ¼) and without the program's default test that a top has only one unstable direction. Its energies are single points with a search for lower electronic states, on a shifted 2×2×2 mesh, with a smooth cutoff centred on 510 eV, and are extrapolated to no smearing. PBEsol and RPBE have the same structures, scaled to the host's volume in that functional, with no relaxation or search of their own, so a very low barrier can come out negative. They start from r²SCAN's state, or for a foreign guest from V to Ni afresh, with a moment on it.", "search": "The learned potential PET-MAD-S 1.6 tried 24 random vacancies, each with up to three of its nearest like atoms. 24 stayed open at both ends of a hop with a barrier, and each took its easiest such hop. r²SCAN ran 12 of them for the host's own atom, and these are among those that it confirmed. So they aren't a fair sample of all its sites, and probably favour that atom over a guest. A guest starts from that atom's band. The potential also relaxed three bowed paths for it, and r²SCAN ran the lowest that went another way, if that was about as low. Other neighbours' hops, and the vacancy's way back round the guest, weren't tried.", "definitions": "The substitution energy is that of exchanging a host atom for the guest, with both elements as reservoirs. It and the binding count from any lower state to which the host relaxed once its atom was put back (host_settled_by_eV). A vacancy's formation energy is against its own element too. The binding is positive where the guest makes the vacancy cheaper to form. The barrier is the path's top over its start. The activation over the host's own atom is the guest's barrier, less that atom's on the same hop and less the binding. An element's reference is its crystal, relaxed in each functional: diamond-type Si; body-centred cubic Ta. A rate is (kT/h) exp(−barrier/kT), with that prefactor assumed, for a guest that is already at the start. It ignores the hop back, and so is no rate of diffusion. Neighbours lie within 0.45 Å of the sum of the two covalent radii. Charges and volumes are Bader's, and are null where the program warned of unstable basins at or beside the guest, and for Be, whose charges proved erratic. Moments are Hirshfeld's, and in a host that is otherwise no magnet a small one on the cell alone may be an artefact. atoms_near lists those within 3.6 Å of the guest, by their x, y and z from it in Å. band is at the one k-point, and gives each image's distance of the guest from its start in Å, and its energy in eV. Of the other bands, an unfinished one was usually stopped as too high, so its top is no saddle, and one to no well ends under 0.05 eV below its top. band's_warnings are the program's own codes. estimated_change_at_a_relaxed_volume_eV comes from the pressures and the bulk modulus, and isn't included in any value.", "lab_check": "This sort of host hasn't been checked. In metallic glasses, changes between guests in the main method's mean activation over the host's own atom missed those in measured activation energies of diffusion by 105% of their size.", "known_errors": "Sites differ, and one guest's barriers in one host scatter by a median 60% of their mean. A missed path leaves a barrier too high. Twice as many bowed paths from another seed moved 48 barriers by a mean of 0.000 eV (0.0% of their mean size). Going from the one k-point to the mesh moved 1309 barriers of voids and vacancies by a mean of 0.05 eV (5% of their mean size), and a 3×3×3 mesh then moved 16 voids' barriers by a mean of 0.02 eV (1% of their mean size). VASP's r²SCAN, on the same structures, differed from 23 barriers by a mean of 0.005 eV (0.5% of their mean size). The test of a top's order left 13 voids' barriers unchanged, 12 of them in metallic glasses. Three more, in trial cells of nitrides, gave no comparison, as the repeat found a lower start. No larger cell was tried.", "the_host": {"cells": "3 periodic cells with no surface, chosen from four or five for a low energy and no strong Bragg peak, though so small a cell can be partly ordered or demixed. Learned potentials quenched them from the melt (NEP89, under 1 GPa, at about 40 K/ps). The learned PET-MAD-S 1.6 annealed each briefly and kept whichever of 520 or more local disturbances, swaps of unlike atoms among them, lowered it, and r²SCAN relaxed it to about zero stress. Such a glass can still settle further, and a deposited film can be more porous, less pure or crystalline.", "atoms_in_a_cell": {"B": 80, "Ta": 40}, "in_r²SCAN_without_spin": {"density_g_cm3": 11.28, "one_cell's_rough_bulk_modulus_GPa": 250, "states_at_the_Fermi_level_per_eV_and_atom": 0.24, "mean_Bader_charges_e": {"B": -0.72, "Ta": 1.44}}}, "over_the_hops": {"on_Ta_sites": {"substitution_energy_eV": {"count": 4, "mean": {"r²SCAN": 3.12, "PBEsol": 2.91, "RPBE": 2.89}, "r²SCAN's_range": [2.32, 3.63], "r²SCAN's_standard_error": 0.29, "methods'_agreement_beyond_0.05_eV": {"on_each_member's_sign": {"agree": 4, "disagree": 0}, "on_each_pair's_order": {"agree": 5, "disagree": 0, "too_close_to_tell": 1}}}, "binding_to_the_vacancy_eV": {"count": 3, "mean": {"r²SCAN": 0.18, "PBEsol": 0.23, "RPBE": 0.18}, "r²SCAN's_range": [0.08, 0.24], "r²SCAN's_standard_error": 0.05, "methods'_agreement_beyond_0.05_eV": {"on_each_member's_sign": {"agree": 3, "disagree": 0}, "on_each_pair's_order": {"agree": 2, "disagree": 0, "too_close_to_tell": 1}}}, "barrier_eV": {"count": 3, "mean": {"r²SCAN": 0.58, "PBEsol": 0.59, "RPBE": 0.53}, "r²SCAN's_range": [0.31, 1.0], "r²SCAN's_standard_error": 0.21, "methods'_agreement_beyond_0.05_eV": {"on_each_member's_sign": {"agree": 3, "disagree": 0}, "on_each_pair's_order": {"agree": 3, "disagree": 0}}}, "activation_over_the_host's_own_atom_eV": {"count": 2, "mean": {"r²SCAN": -1.81, "PBEsol": -1.96, "RPBE": -1.79}, "r²SCAN's_range": [-2.18, -1.44], "r²SCAN's_standard_error": 0.37, "methods'_agreement_beyond_0.05_eV": {"on_each_member's_sign": {"agree": 2, "disagree": 0}, "on_each_pair's_order": {"agree": 1, "disagree": 0}}}}}, "hops": [{"hop": 1, "cell": 1, "between_sites_of": "Ta", "no_binding": "The guest's places with and without the vacancy are 1.3 Å apart, so the difference between two sites might count as binding.", "doubts": ["At the start, the guest lies over 1 Å from its place in the hop of the host's own atom.", "Some of these results are doubtful; see the notes after them."], "barrier_eV": {"r²SCAN": 0.31, "PBEsol": 0.3, "RPBE": 0.23}, "end_over_start_eV": {"r²SCAN": -0.17, "PBEsol": -0.12, "RPBE": -0.21}, "substitution_energy_eV": {"r²SCAN": 3.44, "PBEsol": 3.37, "RPBE": 3.2}, "barrier_of_the_host's_own_atom_eV": {"r²SCAN": 1.9, "PBEsol": 2.16, "RPBE": 1.85}, "vacancy's_formation_energy_with_no_guest_eV": {"r²SCAN": 2.58, "PBEsol": 2.84, "RPBE": 2.42}, "log10_of_the_hop's_rate_per_s": {"100 °C": {"r²SCAN": 8.7, "PBEsol": 8.8, "RPBE": 9.8, "spread": 1.1}, "400 °C": {"r²SCAN": 10.8, "PBEsol": 10.9, "RPBE": 11.4, "spread": 0.6}}, "in_r²SCAN": {"with_no_vacancy": {"distance_from_the_site_Å": 0.8, "neighbours": {"B": {"count": 3, "shortest_Å": 2.05, "mean_Å": 2.14}, "Ta": {"count": 5, "shortest_Å": 2.6, "mean_Å": 2.8}}, "charge_e": 0.47, "volume_Å³": 13.3, "moment_μB": 0.0}, "at_the_start": {"neighbours": {"B": {"count": 5, "shortest_Å": 2.15, "mean_Å": 2.25}, "Ta": {"count": 3, "shortest_Å": 2.57, "mean_Å": 2.77}}, "charge_e": 0.55, "volume_Å³": 14.3, "moment_μB": 0.0, "atoms_near": "B 0.90 -1.47 1.29; B -1.87 1.11 0.15; B -0.02 -2.24 0.08; B -0.35 2.29 0.10; B -1.32 -1.70 -1.00; Ta -1.39 0.30 -2.14; B 1.32 2.28 0.46; Ta 0.92 1.96 -1.87; Ta 1.83 0.55 2.16; B -1.72 -2.44 0.47; B -1.59 2.39 -1.02; B 2.64 -1.37 1.07; B 2.75 1.61 -0.24; Ta 0.45 -2.23 -2.49; B 0.35 -1.56 2.97"}, "at_the_top": {"neighbours": {"B": {"count": 4, "shortest_Å": 2.09, "mean_Å": 2.22}, "Ta": {"count": 2, "shortest_Å": 2.54, "mean_Å": 2.62}}, "charge_e": 0.73, "volume_Å³": 13.7, "moment_μB": 0.0, "atoms_near": "B -0.11 1.91 -0.85; B -1.94 0.28 -0.72; B 1.51 1.68 -0.43; B 1.05 -2.12 0.38; Ta 2.01 -0.29 1.52; B 0.13 1.16 2.32; Ta -1.56 2.01 0.91; B -1.50 1.67 -1.76; B 0.13 -2.76 -0.87; B 0.47 -2.15 2.08; B -1.19 -2.25 -1.94; Ta -1.25 -0.27 -3.03; Ta 1.06 1.53 -2.77; B 2.92 1.14 -1.22; B -1.40 0.76 2.96; B -1.55 -2.98 -0.45; B 2.79 -1.99 0.10; B 0.47 2.84 1.90; B -3.41 0.53 0.14; B 1.97 2.68 0.96; B -1.24 -2.22 2.41"}, "moving_most_across_the_top": "the guest", "at_the_end": {"neighbours": {"B": {"count": 4, "shortest_Å": 2.06, "mean_Å": 2.1}, "Ta": {"count": 4, "shortest_Å": 2.59, "mean_Å": 2.78}}, "charge_e": 0.87, "volume_Å³": 11.9, "moment_μB": 0.0}, "jump_Å": 2.59, "neighbours_left_behind": 7, "other_atoms_that_moved_over_1_Å": [], "band": [[0.0, 0.0], [0.3, 0.02], [0.6, 0.15], [1.1, 0.37], [1.3, 0.33], [1.6, 0.29], [2.1, 0.24], [2.6, 0.0]], "moved_with_spin": false, "rise_in_the_cell's_pressure_from_start_to_top_GPa": 0.38, "estimated_change_at_a_relaxed_volume_eV": {"barrier": 0.01}}, "notes_on_the_results": {"doubts": ["At the end, the guest lies over 1 Å from its place in the hop of the host's own atom."]}}, {"hop": 2, "cell": 1, "between_sites_of": "Ta", "barrier_eV": {"r²SCAN": 0.42, "PBEsol": 0.49, "RPBE": 0.46}, "end_over_start_eV": {"r²SCAN": -0.69, "PBEsol": -0.59, "RPBE": -0.57}, "substitution_energy_eV": {"r²SCAN": 3.63, "PBEsol": 3.32, "RPBE": 3.34}, "binding_to_the_vacancy_eV": {"r²SCAN": 0.2, "PBEsol": 0.23, "RPBE": 0.19}, "activation_over_the_host's_own_atom_eV": {"r²SCAN": -2.18, "PBEsol": -2.23, "RPBE": -2.05}, "barrier_of_the_host's_own_atom_eV": {"r²SCAN": 2.4, "PBEsol": 2.49, "RPBE": 2.32}, "vacancy's_formation_energy_with_no_guest_eV": {"r²SCAN": 2.21, "PBEsol": 2.64, "RPBE": 2.1}, "log10_of_the_hop's_rate_per_s": {"100 °C": {"r²SCAN": 7.2, "PBEsol": 6.3, "RPBE": 6.7, "spread": 0.9}, "400 °C": {"r²SCAN": 10.0, "PBEsol": 9.5, "RPBE": 9.7, "spread": 0.5}}, "in_r²SCAN": {"with_no_vacancy": {"distance_from_the_site_Å": 0.6, "neighbours": {"B": {"count": 3, "shortest_Å": 2.04, "mean_Å": 2.12}, "Ta": {"count": 5, "shortest_Å": 2.77, "mean_Å": 2.87}}, "charge_e": 1.0, "volume_Å³": 10.7, "moment_μB": 0.0}, "at_the_start": {"neighbours": {"B": {"count": 3, "shortest_Å": 2.08, "mean_Å": 2.14}, "Ta": {"count": 3, "shortest_Å": 2.61, "mean_Å": 2.87}}, "charge_e": 1.12, "volume_Å³": 10.6, "moment_μB": 0.0, "atoms_near": "B -2.04 0.14 0.39; B 0.50 1.99 -0.60; B 1.34 1.57 0.73; B 0.14 -2.32 -0.69; B 1.72 -1.55 -0.70; B 1.24 0.67 2.07; B 1.20 1.11 -1.90; Ta -1.45 1.43 -1.63; B -1.86 -1.03 1.64; B 2.44 -0.12 -1.48; B 0.61 -0.67 2.73; Ta 0.48 -0.93 -2.73; B -0.52 -1.93 2.31; Ta -2.01 -1.78 -1.54; B -2.56 1.73 0.55; B 2.81 0.82 1.29; B -1.13 -0.57 3.10; Ta 1.51 -2.62 1.62; B 1.01 3.28 0.32; B -3.44 0.06 -0.89; B -1.63 -0.34 -3.19"}, "at_the_top": {"neighbours": {"B": {"count": 4, "shortest_Å": 1.95, "mean_Å": 2.01}, "Ta": {"count": 1, "shortest_Å": 2.65, "mean_Å": 2.65}}, "charge_e": 1.89, "volume_Å³": 9.2, "moment_μB": 0.0, "atoms_near": "B -1.84 -0.56 -0.31; B 1.47 0.14 1.36; B 0.81 1.38 -1.26; B 1.78 1.04 0.02; B -1.61 -1.68 0.99; B 0.92 -1.29 1.98; B -2.43 1.04 -0.16; Ta -1.13 0.81 -2.26; B -0.84 -1.22 2.43; B 1.50 0.47 -2.56; B -0.22 -2.55 1.59; B 1.37 2.70 -0.37; B 3.12 0.20 0.61; B 0.44 -2.96 -1.37; Ta 0.19 0.63 3.28; B 2.03 -2.24 -1.43; B -2.25 2.45 -1.16; B -1.37 2.14 2.46; Ta -2.71 0.15 2.29; B 2.71 -0.77 -2.16; B -3.17 -0.54 -1.55"}, "moving_most_across_the_top": "the guest", "at_the_end": {"neighbours": {"B": {"count": 5, "shortest_Å": 2.02, "mean_Å": 2.18}, "Ta": {"count": 4, "shortest_Å": 2.57, "mean_Å": 2.83}}, "charge_e": 1.3, "volume_Å³": 9.7, "moment_μB": 0.0}, "jump_Å": 2.56, "neighbours_left_behind": 3, "other_atoms_that_moved_over_1_Å": ["B 1.3"], "band": [[0.0, 0.0], [0.5, 0.22], [1.0, 0.46], [1.6, 0.15], [1.8, 0.15], [2.1, 0.12], [2.5, -0.24], [2.6, -0.54]], "moved_with_spin": false, "rise_in_the_cell's_pressure_from_start_to_top_GPa": 0.32, "estimated_change_at_a_relaxed_volume_eV": {"barrier": 0.01}}}, {"hop": 3, "cell": 2, "between_sites_of": "Ta", "barrier_eV": {"r²SCAN": 1.0, "PBEsol": 0.97, "RPBE": 0.9}, "end_over_start_eV": {"r²SCAN": 0.84, "PBEsol": 0.81, "RPBE": 0.74}, "substitution_energy_eV": {"r²SCAN": 2.32, "PBEsol": 2.16, "RPBE": 2.16}, "binding_to_the_vacancy_eV": {"r²SCAN": 0.24, "PBEsol": 0.4, "RPBE": 0.28}, "activation_over_the_host's_own_atom_eV": {"r²SCAN": -1.44, "PBEsol": -1.69, "RPBE": -1.52}, "barrier_of_the_host's_own_atom_eV": {"r²SCAN": 2.2, "PBEsol": 2.27, "RPBE": 2.14}, "vacancy's_formation_energy_with_no_guest_eV": {"r²SCAN": 2.17, "PBEsol": 2.62, "RPBE": 2.06}, "log10_of_the_hop's_rate_per_s": {"100 °C": {"r²SCAN": -0.6, "PBEsol": -0.2, "RPBE": 0.7, "spread": 1.3}, "400 °C": {"r²SCAN": 5.6, "PBEsol": 5.9, "RPBE": 6.4, "spread": 0.8}}, "in_r²SCAN": {"with_no_vacancy": {"distance_from_the_site_Å": 0.6, "neighbours": {"B": {"count": 4, "shortest_Å": 2.0, "mean_Å": 2.07}, "Ta": {"count": 5, "shortest_Å": 2.65, "mean_Å": 2.89}}, "charge_e": 1.46, "volume_Å³": 8.8, "moment_μB": 0.0}, "at_the_start": {"neighbours": {"B": {"count": 5, "shortest_Å": 2.0, "mean_Å": 2.19}, "Ta": {"count": 3, "shortest_Å": 2.68, "mean_Å": 2.81}}, "charge_e": 1.39, "volume_Å³": 10.0, "moment_μB": 0.0, "atoms_near": "B -0.19 -1.59 1.20; B -0.47 1.38 1.53; B -1.65 0.11 -1.38; B -1.10 -0.26 2.01; B 1.97 0.54 -1.20; B 1.28 1.71 1.23; B 2.48 0.69 0.57; Ta 0.37 -0.28 -2.64; Ta -2.34 -1.63 0.33; Ta 1.46 -0.26 2.47; B 1.03 1.93 -1.89; B -1.58 -1.53 -2.05; B -1.61 2.62 1.04; B -0.20 -2.64 -1.90; B 3.15 -0.78 1.01; B 0.96 -2.60 1.96; B -3.00 1.16 -1.36; B 2.52 -0.79 -2.31; Ta -3.05 0.98 1.48; B 0.35 3.36 -1.03; B 0.69 1.94 2.88; Ta -1.23 2.38 -2.37"}, "at_the_top": {"neighbours": {"B": {"count": 2, "shortest_Å": 1.9, "mean_Å": 1.99}, "Ta": {"count": 4, "shortest_Å": 2.51, "mean_Å": 2.91}}, "charge_e": 1.11, "volume_Å³": 11.7, "moment_μB": 0.0, "atoms_near": "B -0.80 -0.05 1.72; B -0.79 -1.13 -1.56; Ta -0.17 1.22 -2.18; B 1.46 2.11 -0.78; B 0.21 -2.51 -0.93; B -2.18 0.01 -1.60; B 0.40 -1.08 2.49; Ta -1.19 -2.36 1.09; B 2.02 0.77 -1.92; B 1.95 -0.67 2.04; B -2.26 1.65 -1.07; B 2.90 -0.68 0.55; Ta -2.92 -0.10 0.81; B 2.59 0.80 1.48; B 1.89 2.25 1.02; B -1.66 1.28 2.38; B 2.89 -0.63 -1.21; Ta 0.81 1.31 2.87; Ta 1.33 -1.32 -2.86"}, "moving_most_across_the_top": "the guest", "at_the_end": {"neighbours": {"B": {"count": 3, "shortest_Å": 2.08, "mean_Å": 2.12}, "Ta": {"count": 4, "shortest_Å": 2.74, "mean_Å": 2.94}}, "charge_e": 1.01, "volume_Å³": 11.4, "moment_μB": 0.0}, "jump_Å": 2.37, "neighbours_left_behind": 6, "other_atoms_that_moved_over_1_Å": [], "band": [[0.0, 0.0], [0.3, 0.22], [0.7, 0.4], [1.1, 0.44], [1.4, 0.74], [1.7], [2.0, 0.78], [2.4, 0.67]], "moved_with_spin": false, "rise_in_the_cell's_pressure_from_start_to_top_GPa": 0.83, "estimated_change_at_a_relaxed_volume_eV": {"barrier": 0.03}}}, {"hop": 4, "cell": 3, "between_sites_of": "Ta", "no_barrier": "From both sites the guest relaxed to within 1 Å of one place, so it makes no hop between them.", "substitution_energy_eV": {"r²SCAN": 3.1, "PBEsol": 2.8, "RPBE": 2.88}, "binding_to_the_vacancy_eV": {"r²SCAN": 0.08, "PBEsol": 0.06, "RPBE": 0.07}, "barrier_of_the_host's_own_atom_eV": {"r²SCAN": 1.09, "PBEsol": 0.97, "RPBE": 1.02}, "vacancy's_formation_energy_with_no_guest_eV": {"r²SCAN": 2.67, "PBEsol": 2.96, "RPBE": 2.54}, "in_r²SCAN": {"with_no_vacancy": {"distance_from_the_site_Å": 0.3, "neighbours": {"B": {"count": 7, "shortest_Å": 2.04, "mean_Å": 2.19}, "Ta": {"count": 3, "shortest_Å": 2.64, "mean_Å": 2.86}}, "charge_e": 1.68, "volume_Å³": 7.7, "moment_μB": 0.0}, "at_the_start": {"neighbours": {"B": {"count": 6, "shortest_Å": 2.01, "mean_Å": 2.14}, "Ta": {"count": 2, "shortest_Å": 2.84, "mean_Å": 2.94}}, "charge_e": 1.87, "volume_Å³": 8.2, "moment_μB": 0.0, "atoms_near": "B 0.02 0.60 1.91; B 1.67 -0.94 -0.62; B -0.89 1.29 -1.32; B -1.42 -0.27 1.61; B -1.90 -0.06 -1.13; B -0.96 -1.73 -1.33; B 0.72 -1.68 -1.95; Ta -2.16 1.74 0.64; B 1.60 1.47 1.86; B 2.97 0.35 -0.45; Ta 2.34 -0.79 1.76; B -1.95 -1.87 1.38; B 0.18 1.77 -2.49; B -1.69 -2.66 -0.09; Ta -0.85 -0.25 -3.18; Ta 2.19 0.16 -2.65; B 0.92 0.56 3.35; Ta -0.42 -1.65 3.14; Ta 0.68 -3.49 -0.49; B -3.55 0.16 -0.59"}}}], "run_times": ["r²SCAN relaxations and elastic bands in our DFT code, for a hop into a vacancy, 4 runs (119 atoms): 23 to 34 s each on one H200.", "searches for lower electronic states, and single points in r²SCAN, PBEsol and RPBE, in our DFT code, 7 runs (119 to 120 atoms): 27 to 85 s each on one H200.", "a search for paths on the learned potential PET-MAD-S 1.6, 4 runs (119 atoms): 668 to 849 s each on 4 vCPUs (AMD EPYC).", "r²SCAN relaxations and elastic bands in our DFT code, for a hop into a vacancy, 4 runs (119 atoms): 17 to 118 s each on one H100.", "searches for lower electronic states, and single points in r²SCAN, PBEsol and RPBE, in our DFT code, 8 runs (119 to 120 atoms): 28 to 84 s each on one H100.", "r²SCAN relaxations in our DFT code, of a guest on the host's site, 4 runs (120 atoms): 104 to 244 s each on 8 vCPUs (AMD EPYC, Intel Xeon).", "r²SCAN relaxation of an element's crystal in our DFT code, 2 runs (1 to 2 atoms): 6 to 11 s each on 8 vCPUs (AMD EPYC).", "PBEsol relaxation of an element's crystal in our DFT code, 2 runs (1 to 2 atoms): 5 to 8 s each on 8 vCPUs (AMD EPYC).", "RPBE relaxation of an element's crystal in our DFT code, 2 runs (1 to 2 atoms): 6 to 9 s each on 8 vCPUs (AMD EPYC)."]}